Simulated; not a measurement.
{"formula": "GaSb", "space_group": "P6_3mc", "property": "lattice thermal conductivity", "of": {"temperature_K": 600}, "method": {"name": "the phonons' Boltzmann equation with three-phonon, four-phonon and isotope scattering, and wave-like tunnelling between branches, on forces from r²SCAN+rVV10", "program": "The DFT code, phono3py 4.13 and FourPhonon 1.3, with our own scripts for the force constants", "known_error": "In our test of r²SCAN near 300 K on 44 crystals that are bonded in three dimensions, it lay typically 13% above single crystals' measured values and 50% above polycrystals', and one in ten was off by a factor of 2."}, "notes": ["The conductivity is a mean over directions, for the perfect lattice as it is at 0 K, whether or not that survives to this temperature.", "The force constants were fitted to the forces in 108 randomly displaced supercells, with Born charges found by perturbation theory with r²SCAN.", "The strongest bonds set the cubic forces' share, which says little of a loosely held atom.", "The carriers' medians are weighted by the heat that each mode carries, and that of the free path needn't be the product of the other two. These medians follow whichever modes still carry the heat, so more scattering can raise them.", "Branches are counted from the lowest at each wavevector.", "The phonons' mesh has 3,971 wavevectors, and a listed mode's share of the heat is that of all its equivalent wavevectors together. The modes nearest Γ also stand for the longer waves that the mesh misses, so their shares, and those of the lowest frequencies, depend on the mesh. The four-phonon rates are sampled at random, so the lifetime and share of a mode that is scattered mostly that way can be far off.", "The grains' walls are taken to scatter every phonon. The values by axis within one grain have the bulk crystal's tunnelling.", "Wavevectors q are in the reciprocal axes of the conventional cell.", "The values leave out spin–orbit coupling.", "The remaining notes are on the crystal's structure and ground state.", "The ground state's two gaps alone don't show whether spin–orbit coupling has inverted the bands.", "With spin–orbit coupling a gap in r²SCAN+rVV10 is usually too narrow, unless the bands are inverted, so it needn't be nearer the real one than the gap without."], "caution": "Some of these results are doubtful; see the notes after them.", "structure": {"cell": {"a": 4.301, "c": 7.094}, "sites": [["Ga", "2b", "1/3", "2/3", 0], ["Sb", "2b", "1/3", "2/3", 0.3737]], "relaxed_in": "r²SCAN+rVV10", "starting_structure": "a calculated one from the Materials Project"}, "values": {"conductivity_W_per_m_K": 12, "conductivity_by_axis_W_per_m_K": {"a": 13, "b": 13, "c": 11}, "isotopically_pure_conductivity_W_per_m_K": 12, "conductivity_in_100_nm_grains_W_per_m_K": 5.8, "conductivity_by_axis_within_one_100_nm_grain_W_per_m_K": {"a": 6.1, "b": 6.1, "c": 5.2}, "frequency_below_which_heat_is_carried_in_100_nm_grains_cm-1": {"50%": 56, "90%": 112}, "percent_of_heat_by_the_lowest_three_branches_in_100_nm_grains": 61, "lattice_thermal_diffusivity_mm2_per_s": 8.4, "isochoric_heat_capacity_MJ_per_m3_K": 1.44, "heat_carriers": {"median_free_path_nm": 100, "median_speed_km_per_s": 2.2, "median_lifetime_ps": 55, "percent_of_heat_capacity_that_carries_half_the_heat": 1.6}, "frequency_below_which_heat_is_carried_cm-1": {"50%": 42, "90%": 91}, "percent_of_heat_by_frequency_cm-1": {"0 to 20": 10, "20 to 40": 38, "40 to 60": 26, "60 to 80": 14, "80 to 100": 5, "100 to 120": 3, "over 120": 4}, "percent_of_heat_by_branch": {"1": 27, "2": 27, "3": 22, "4": 8, "5": 13, "6": 2, "7 to 12": 2}, "modes_that_carry_the_most_heat": [{"branch": 3, "at": "q = (1/19, 0, 1/11)", "equivalent_wavevectors": 12, "frequency_cm-1": 26, "speed_km_per_s": 4.1, "lifetime_ps": 250, "percent_of_heat": 5.9}, {"branch": 3, "at": "q = (1/19, 0, 0)", "equivalent_wavevectors": 6, "frequency_cm-1": 20, "speed_km_per_s": 4.3, "lifetime_ps": 280, "percent_of_heat": 4.3}, {"branch": 2, "at": "q = (1/19, 0, 1/11)", "equivalent_wavevectors": 12, "frequency_cm-1": 17, "speed_km_per_s": 2.7, "lifetime_ps": 240, "percent_of_heat": 2.5}, {"branch": 1, "at": "q = (1/19, 0, 1/11)", "equivalent_wavevectors": 12, "frequency_cm-1": 15, "speed_km_per_s": 2.2, "lifetime_ps": 270, "percent_of_heat": 1.9}, {"branch": 3, "at": "q = (0, 0, 1/11)", "equivalent_wavevectors": 2, "frequency_cm-1": 20, "speed_km_per_s": 4.7, "lifetime_ps": 290, "percent_of_heat": 1.8}, {"branch": 2, "at": "q = (1/19, 0, 0)", "equivalent_wavevectors": 6, "frequency_cm-1": 11, "speed_km_per_s": 2.3, "lifetime_ps": 350, "percent_of_heat": 1.6}, {"branch": 1, "at": "q = (1/19, 0, 0)", "equivalent_wavevectors": 6, "frequency_cm-1": 10, "speed_km_per_s": 2.1, "lifetime_ps": 400, "percent_of_heat": 1.5}, {"branch": 2, "at": "q = (1/19, 1/19, 1/11)", "equivalent_wavevectors": 12, "frequency_cm-1": 22, "speed_km_per_s": 2.5, "lifetime_ps": 180, "percent_of_heat": 1.3}], "heat_capacity_weighted_anharmonic_linewidth_percent_of_frequency": 1.3, "cubic_forces_at_classical_thermal_displacements_percent_of_harmonic": 24, "four_phonon_percent_of_heat_carrying_phonons_scattering": 30, "tunnelling_percent_of_conductivity": 0}, "ground_state": {"method": "r²SCAN+rVV10", "program": "dft", "energy_above_hull_meV_per_atom": 12, "magnetic_order": "none"}, "notes_on_the_results": {"notes": ["The conductivity would be 55% higher without four-phonon scattering, and unchanged in the relaxation-time approximation.", "Our own correction for the longest sound waves, which phono3py's mesh samples poorly, gives 9% of the conductivity.", "By the fitted force constants, the lowest optical mode at Γ is 39 cm⁻¹, moving the atoms mostly perpendicular to c, with 62% of its kinetic energy on Sb and 38% on Ga; and the lowest mode of the waves that double the cell, at A, is 37 cm⁻¹, moving the atoms mostly perpendicular to c, with 63% of its kinetic energy on Sb and 37% on Ga. Under 40 cm⁻¹ the fit can be off by tens of cm⁻¹, and can hide a weak instability.", "A separate calculation of its harmonic spectrum, by frozen waves, found no imaginary mode at its own wavevectors.", "The remaining notes are on the crystal's structure and ground state.", "The crystal lies 12 meV per atom above another structure of this formula, one from the Materials Project in space group F-43m.", "In r²SCAN+rVV10, a gap as narrow as this crystal's is often half the real one, or less."]}, "run_times": {"this_property": ["Drawing of randomly displaced supercells: 1 s on 4 vCPUs (AMD EPYC).", "r²SCAN+rVV10 single point, 112 runs: from 7 s (16 atoms, 3×3×3 k-mesh) to 55 s (32 atoms, 60 k-points) on 16 vCPUs, summing to 37 min.", "r²SCAN DFPT permittivity and Born charges with their ground state (4 atoms, 486 k-points, 1,568-point k-mesh for the density and further k-points of its own for the field's response): 4.0 min on 4 vCPUs (AMD EPYC).", "phono3py and FourPhonon, phonon Boltzmann transport with three-phonon scattering and randomly sampled four-phonon processes, after a fit of force constants to given forces (4 atoms, 3,971 three-phonon q-points): 3.1 min on 16 vCPUs (AMD EPYC).", "Together these used 11 vCPU-hours."]}}